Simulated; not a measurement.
{"material": "rutile TiO₂ with 2 In for Ti and 2 Cl for O in 8 formula units, in the lowest arrangement found, stress-free", "wanted": "its permittivity, soft modes and gap, as a capacitor's dielectric", "series": ["rutile TiO₂ with 2 M for Ti and 2 Cl for O in 8 formula units, in the lowest arrangement found, stress-free: M changes", "rutile TiO₂ with 2 In for Ti in 8 formula units, made neutral, in the lowest arrangement found, stress-free: what makes it neutral changes", "rutile TiO₂ with n times 1 In for Ti and 1 Cl for O, in the lowest arrangement found, stress-free: the share changes"], "method": "Plane-wave PAW DFT in VASP 6.6.1 (a patched build, r10 and r13), at 0 K and without spin, in a neutral periodic cell, Ti₆In₂O₁₄Cl₂. It has a cutoff of 600 eV, mostly the GW potentials, a correction for Pulay stress, and 16 k-points, moved a quarter of a step off Γ. The learned potential PET-MAD relaxed all 96 distinct arrangements of the added and missing atoms. It then searched for distortions from 222 shaken starts, and PBEsol relaxed its lowest minimum. The arrangements had two searches, of which the second and longer favoured symmetric ones, and replaced the first only if PBEsol put it 3 meV per formula unit lower. As the cell repeats, its added In atoms form endless sheets of sites under 4.7 Å apart. Each functional relaxed the atoms and the lattice itself, and went on downhill wherever a vibration at Γ was unstable, alone or with a strain, whose stiffness was taken from the learned potential. So only distortions with this cell's period were tried. Force constants are by central differences: along all 69 directions in PBEsol, and along the soft and polar ones (11 in r²SCAN+rVV10 and 11 in the LDA) in the others, with PBEsol's between the rest. Optical permittivities and Born charges are by perturbation theory, which VASP doesn't have for meta-GGAs. So each permittivity that is labelled r²SCAN+rVV10 has that functional's structure and forces, but PBEsol's optical part and Born charges on that structure. For fields of 1 MV/cm, the atoms are relaxed at fixed strain under the field's forces on their zero-field Born charges, with the symmetry that the field leaves. Gaps are on a finer mesh through Γ. A hybrid's is for the r²SCAN+rVV10 structure, as PBEsol's gap there plus the hybrid's change from it on a coarse mesh. The dielectric-dependent hybrid is PBE0 with its share of exact exchange set to 1 over PBEsol's mean optical permittivity there.", "definitions": "Permittivities are relative and at fixed strain, for one domain with classical ions at 0 K, and have no part from moving walls, hopping defects or carriers. a, b and c are the conventional axes of the ideal rutile structure, as this cell deforms them. Where it shears them, values along a, b and c are along the three perpendicular directions that lie nearest to them. A mean is a third of the trace. A numerical range is for every force constant being 0.1 eV/Å² stiffer or softer, and a permittivity is given as over a value where a direction that carries a dipole is too flat to resolve. The permittivity between two fields is the change in electric displacement over the change in field, each applied to the relaxed cell. An axis's soft mode is the lowest transverse vibration that gives at least a tenth of the ions' permittivity along it, or else the one that gives most. Where several give about a tenth, a slight change in the forces can change which that is. A negative frequency is an imaginary one. A polar distortion is one that allows a polarisation which the ions on their ideal sites wouldn't, and may be only a dopant's off-centring. Shifts are from the nearest ideal sites, less the anions' mean shift. Their polarisation has no part from the electrons, and includes that of the atoms that move around a dopant or vacancy, which isn't ferroelectricity. Space groups hold within 0.012 Å, and coordinations are Hoppe's effective ones. A cell's framework is the bonds of the cations on Ti's sites, up to 1.3 times each one's mean length. The cell counts as its phase while it keeps most of the ideal framework's bonds, gains few others, and keeps roughly its shape, so it may be tilted, distorted, or rebuilt around a dopant.", "known_errors": ["Against measurements, where the first method is judged by marks that were set beforehand. In these checks alone, a cell with any polar distortion counts as having a 1/ε of 0, since none of the measured crystals is ferroelectric.", "1/ε of rutile, anatase, SnO₂ and GeO₂ at room temperature, in r²SCAN+rVV10, PBEsol and the LDA: 7 values are off by a mean 27%, 31% and 21%, or with signs −23%, −31% and −19% (mark 20%). That misses.", "1/ε of rutile, titanates and BaZrO₃ under 50 K, in r²SCAN+rVV10, PBEsol and the LDA: 6 values are off by a mean 32%, 49% and 31%, or with signs −27%, −49% and −2.7% (mark 20%). That misses.", "1/ε between undoped oxides or their axes, in r²SCAN+rVV10, PBEsol and the LDA: 20 changes are off by 23%, 24% and 26% of their mean size (mark 50%); the sign is right in 20, 20 and 20 of 20 (mark 80%). That passes. Scored again afterwards, with each polar cell's own permittivity: 20 changes are off by 24%, 26% and 26% of their mean size; the sign is right in 20, 19 and 20 of 20.", "1/ε with doping or alloying, in rutile, perovskites and MgO, where Al in rutile has only a sign, in r²SCAN+rVV10, PBEsol and the LDA: 7 changes are off by 132%, 122% and 136% of their mean size (mark 50%); the sign is right in 8, 5 and 7 of 10 (mark 80%). That misses. Scored again afterwards, with each polar cell's own permittivity: 7 changes are off by 62%, 72% and 63% of their mean size; the sign is right in 8, 6 and 7 of 10.", "SrTiO₃'s permittivity between ±1 MV/cm at room temperature, from a fit that is probably extrapolated, and which of two directions in rutile a field lowers more, in r²SCAN+rVV10, PBEsol and the LDA: 1 value is off by 39%, 54% and 17%, or with signs 39%, 54% and 17% (mark 30%); the sign is right in 1, 1 and 1 of 1 (mark 100%). That misses.", "Undoped oxides' soft modes at room temperature, in r²SCAN+rVV10, PBEsol and the LDA: 11 values are off by a mean 17%, 27% and 15%, or with signs −14%, −27% and −9% (mark 15%). That misses.", "Undoped oxides' lattice constants at room temperature, in r²SCAN+rVV10, PBEsol and the LDA: 12 values are off by a mean 0.2%, 0.3% and 1.2%, or with signs −0.2%, −0.3% and −1.2% (mark 0.5%). That passes.", "Undoped oxides' optical permittivity, which for the first method is PBEsol's on its structure, in r²SCAN+rVV10, PBEsol and the LDA: 7 values are off by a mean 15%, 16% and 15%, or with signs 15%, 16% and 15% (mark 10%). That misses.", "Undoped oxides' gaps, mostly optical ones, in HSE06, the dielectric-dependent hybrid, r²SCAN+rVV10, PBEsol and the LDA: 18 values are off by a mean 8%, 6%, 29%, 42% and 40%, or with signs −2.6%, 3.0%, −29%, −42% and −40% (mark 10%); 11 changes are off by 38%, 20%, 38%, 48% and 43% of their mean size (mark 50%); the sign is right in 10, 11, 10, 9 and 10 of 11 (mark 80%). That passes.", "Undoped rutile TiO₂ is much too soft here. Its permittivity in r²SCAN+rVV10 is about 270 along a and 440 along c, against a measured 90 and 167 at room temperature, and 115 and 251 at 4 K (Samara and Peercy). So it probably turns polar too readily with strain or dopants. In PBEsol even the stress-free crystal distorts, by its vibration at (½, ½, ¼), which the real one doesn't.", "A ferroelectric cell's permittivity is that of one frozen domain. So a dopant or strain that makes it more polar can lower it here, and yet raise it at room temperature, by bringing the Curie point nearer. No such permittivity has a check against measurements.", "A finer k-mesh moved a soft mode's force constant by up to 0.1 eV/Å² in rutile, anatase and SrTiO₃, which is about 3% of a permittivity of 100, and 30% of one of 1,000. Equivalent axes can differ by as much. Four cases were repeated whole on finer meshes, which moved their gaps by under 1%.", "In the first 63 repeats in Quantum ESPRESSO, with other potentials, PBEsol's 1/ε differed by a median 3%. Soft crystals differed more: KTaO₃'s permittivity was about 330 here and 2,500 there, and BaO's 109 and 75.", "A doped cell is one arrangement, and not an average over them. So the arrangement, and the cell's shape, can decide the sign of a change, and of a trend with the share.", "The learned potential slightly favours polar forms. Of the first 135 cells that were searched again from another seed, two ended lower, by 1 and 4 meV per formula unit. "], "static_permittivity_along_a_b_c": {"r²SCAN+rVV10": [137, 137, 33.3], "PBEsol": [212, 212, 36.2], "LDA": [106, 106, 32.3]}, "mean_static_permittivity": {"r²SCAN+rVV10": 102, "PBEsol": 153, "LDA": 81.8}, "principal_static_permittivities": {"r²SCAN+rVV10": [33.3, 35.2, 238], "PBEsol": [36.2, 51.2, 372], "LDA": [29.7, 32.3, 183]}, "optical_permittivity_along_a_b_c": {"PBEsol on the r²SCAN+rVV10 structure": [6.17, 6.17, 6.78], "PBEsol": [6.16, 6.16, 6.79], "LDA": [6.28, 6.28, 6.86]}, "along b (the most polarisable axis in PBEsol)": {"static_permittivity's_numerical_range": {"r²SCAN+rVV10": [124, 153], "PBEsol": [180, 260], "LDA": [98.6, 116]}, "permittivity_between_fields_of_±1_MV_per_cm": {"r²SCAN+rVV10": 106, "PBEsol": 128, "LDA": 91.8}, "polarisation_gained_in_each_field_uC_per_cm2": {"r²SCAN+rVV10": [9.27, 9.27], "PBEsol": [11.23, 11.23], "LDA": [8.04, 8.04]}, "energy_stored_in_each_field_J_per_cm3": {"r²SCAN+rVV10": [4.12, 4.12], "PBEsol": [4.6, 4.6], "LDA": [3.73, 3.73]}}, "soft_mode_along_a_b_c_per_cm": {"r²SCAN+rVV10": [71, 71, 214], "PBEsol": [55, 55, 201], "LDA": [76, 76, 216]}, "its_share_of_the_ions'_permittivity": {"r²SCAN+rVV10": [0.73, 0.73, 0.17], "PBEsol": [0.78, 0.78, 0.19], "LDA": [0.67, 0.67, 0.17]}, "the_cell's_lowest_and_highest_optical_vibration_per_cm": {"PBEsol": [43, 756]}, "gap_eV": {"r²SCAN+rVV10": 2.47, "PBEsol": 1.96, "LDA": 1.94, "HSE06": 3.61, "dielectric-dependent hybrid": 3.48}, "dielectric-dependent_hybrid's_share_of_exact_exchange": 0.157, "space_group": {"r²SCAN+rVV10": "Imma", "PBEsol": "Imma", "LDA": "Imma"}, "a_b_c_A": {"r²SCAN+rVV10": [4.836, 4.836, 3.111], "PBEsol": [4.844, 4.844, 3.102], "LDA": [4.784, 4.784, 3.083]}, "angles_deg": {"r²SCAN+rVV10": [90.0, 90.0, 83.2], "PBEsol": [90.0, 90.0, 83.2], "LDA": [90.0, 90.0, 83.6]}, "volume_per_formula_unit_A3": {"r²SCAN+rVV10": 36.12, "PBEsol": 36.13, "LDA": 35.06}, "mean_polar_shift_of_Ti_along_a_b_c_A": {"r²SCAN+rVV10": [0.0, 0.0, 0.0], "PBEsol": [0.0, 0.0, 0.0], "LDA": [0.0, 0.0, 0.0]}, "what_explains_them_in_r²SCAN+rVV10": {"by_element": {"Ti": {"mean_bond_A": 1.928, "shortest_bond_A": 1.815, "coordination": 4.9, "largest_shift_A": 0.49, "mean_PBEsol_born_charge_along_a_b_c_e": [5.68, 5.68, 6.48]}, "In": {"mean_bond_A": 2.168, "shortest_bond_A": 2.124, "coordination": 5.5, "largest_shift_A": 0.0, "mean_PBEsol_born_charge_along_a_b_c_e": [3.69, 3.69, 3.98]}, "O": {"largest_shift_A": 0.27, "mean_PBEsol_born_charge_along_a_b_c_e": [-2.77, -2.77, -3.12]}, "Cl": {"largest_shift_A": 0.17, "mean_PBEsol_born_charge_along_a_b_c_e": [-1.31, -1.31, -1.59]}}, "framework's_bonds": {"ideal": 48, "lost": 2, "new": 0}, "valence_edge": {"over_the_mean_potential_at_the_oxygen_cores_eV": 122.76, "elements'_shares": {"Cl": 0.48, "O": 0.48}}, "conduction_edge": {"over_the_mean_potential_at_the_oxygen_cores_eV": 125.22, "elements'_shares": {"Ti": 0.73, "In": 0.19, "O": 0.08}}}, "changes": {"from": "rutile TiO₂, stress-free", "1000 over the mean static permittivity": {"r²SCAN+rVV10": 6.7, "PBEsol": 4.4, "LDA": 8.1, "methods_agree_on_the_sign": "yes"}, "the permittivity between fields of ±1 MV/cm along the most polarisable axis": {"r²SCAN+rVV10": -198.0, "PBEsol": -287.0, "LDA": -180.2, "methods_agree_on_the_sign": "yes"}, "the gap, in eV": {"r²SCAN+rVV10": 0.26, "PBEsol": 0.09, "LDA": 0.1, "HSE06": 0.21, "dielectric-dependent hybrid": 0.48, "methods_agree_on_the_sign": "yes"}}, "r²SCAN+rVV10_structure": {"cell_A": [[5.115, 5.115, 0.0], [4.54, -4.54, 0.0], [-4.828, -0.288, -6.221]], "fractional_positions": {"Ti": "0.3587 0.8871 0.7742; 0.0845 0.6129 0.2258; 0.9155 0.3871 0.7742; 0.1817 0.2500 0.5000; 0.6413 0.1129 0.2258; 0.8183 0.7500 0.5000", "In": "0.0000 0.0000 0.0000; 0.5000 0.5000 0.0000", "O": "0.3328 0.1640 0.7328; 0.3328 0.5687 0.7328; 0.0692 0.7500 0.5000; 0.1001 0.3360 0.2672; 0.1001 0.9313 0.2672; 0.1827 0.5091 0.0181; 0.8999 0.0687 0.7328; 0.8999 0.6640 0.7328; 0.9308 0.2500 0.5000; 0.6672 0.4313 0.2672; 0.3354 0.0091 0.0181; 0.6646 0.9909 0.9819; 0.6672 0.8360 0.2672; 0.8173 0.4909 0.9819", "Cl": "0.4692 0.7500 0.5000; 0.5308 0.2500 0.5000"}}, "run_times": ["a search with the learned potential PET-MAD, 3 runs (24 atoms): 216 to 243 s each on 16 vCPUs (AMD EPYC).", "a search with the learned potential PET-MAD, 3 runs (24 atoms): 180 to 332 s each on 32 vCPUs (AMD EPYC).", "PBEsol relaxation in VASP, 13 runs (24 atoms): 95 to 352 s each on 16 vCPUs (AMD EPYC, Intel Xeon).", "PBEsol forces on displaced atoms in VASP, 7 runs (24 atoms): 852 to 1,600 s each on 16 vCPUs (AMD EPYC).", "r²SCAN+rVV10 relaxation in VASP, 6 runs (24 atoms): 378 to 1,180 s each on 16 vCPUs (AMD EPYC, Intel Xeon).", "PBEsol permittivity and Born charges by perturbation theory in VASP, 3 runs (24 atoms): 948 to 2,141 s each on 16 vCPUs (AMD EPYC).", "r²SCAN+rVV10 forces on displaced atoms in VASP, 10 runs (24 atoms): 439 to 1,464 s each on 16 vCPUs (AMD EPYC).", "LDA relaxation in VASP, 6 runs (24 atoms): 77 to 556 s each on 16 vCPUs (AMD EPYC, Intel Xeon).", "LDA forces on displaced atoms in VASP, 3 runs (24 atoms): 395 to 1,123 s each on 16 vCPUs (AMD EPYC, Intel Xeon).", "r²SCAN+rVV10 relaxation under constant forces in VASP, 2 runs (24 atoms): 1,736 to 2,018 s each on 16 vCPUs (AMD EPYC, Intel Xeon).", "r²SCAN+rVV10 levels on a fine mesh in VASP (24 atoms): 629 s on 16 vCPUs (AMD EPYC).", "PBEsol relaxation under constant forces in VASP (24 atoms): 534 s on 16 vCPUs (AMD EPYC).", "PBEsol levels on a fine mesh in VASP, 5 runs (24 atoms): 287 to 627 s each on 16 vCPUs (AMD EPYC, Intel Xeon).", "LDA permittivity and Born charges by perturbation theory in VASP (24 atoms): 1,915 s on 16 vCPUs (AMD EPYC).", "LDA relaxation under constant forces in VASP (24 atoms): 503 s on 16 vCPUs (AMD EPYC).", "LDA levels on a fine mesh in VASP (24 atoms): 204 s on 16 vCPUs (Intel Xeon).", "HSE06 single point in VASP, 4 runs (24 atoms): 764 to 887 s each on 32 vCPUs (AMD EPYC, Intel Xeon).", "dielectric-dependent hybrid single point in VASP (24 atoms): 746 s on 32 vCPUs (AMD EPYC).", "a relaxation with the learned potential PET-MAD (24 atoms): 43 s on 8 vCPUs (AMD EPYC)."]}